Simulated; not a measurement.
{"formula": "NaBe2AsH2", "space_group": "P2_1/m", "property": "band gap", "method": {"name": "HSE06, without phonons or spin–orbit coupling, but for the values that name the coupling", "program": "dft", "known_error": "In our tests on 150 semiconductors to which it gave 1 to 4 eV, HSE06 missed the measured gap by 0.3 eV on average, and was up to about 1 eV too narrow in ionic ones."}, "notes": ["HSE06's band edges were sought on its k-mesh, at points where the ground state's bands lie at or near their edges, and where its own levels pointed to a narrower gap. So a place that symmetry doesn't fix is usually taken from those bands, and is only rough.", "In our tests on 16 gaps under 4 eV, HSE06 with the coupling was 0.2 eV narrower than measured on average, and it can be 1 eV narrower in an ionic crystal.", "Coordinates of k are in the reciprocal axes of the conventional cell."], "structure": {"cell": {"a": 6.359, "b": 4.358, "c": 6.514, "beta": 114.48}, "sites": [["Na", "2e", 0.1986, 0.25, 0.4129], ["Be", "4f", 0.3449, 0.5007, 0.0588], ["As", "2e", 0.6835, 0.25, 0.2555], ["H", "2e", 0.173, 0.25, 0.0225], ["H", "2e", 0.6959, 0.25, 0.8048]], "relaxed_in": "r²SCAN", "starting_structure": "a calculated one from the Alexandria database"}, "values": {"band_gap_eV": 3.42, "gap_type": "indirect", "valence_top_at": "Γ", "conduction_bottom_at": "near k = (0, 0.33, 0)", "least_direct_gap_eV": 3.62, "least_direct_gap_at": "zone-boundary point k = (0, 0, 0.5)", "band_gap_with_spin_orbit_eV": 3.35}, "ground_state": {"method": "r²SCAN", "program": "dft", "energy_above_hull_meV_per_atom": 0, "band_gap_eV": 3.09, "magnetic_order": "none"}, "notes_on_the_results": {"notes": ["The gap with spin–orbit coupling is HSE06's, less the 0.07 eV that the coupling takes from the gap in r²SCAN on this structure."]}, "run_times": {"this_property": ["HSE06 single point with band energies (12 atoms, 45 k-points, bands at 9 k-points): 14 s on 16 vCPUs (Intel Xeon).", "r²SCAN+SOC single point with band energies (12 atoms, 60 k-points, with a search for the band edges over many further k-points): 4 s on 16 vCPUs (AMD EPYC).", "Together these used 4.8 vCPU-minutes.", "Of these, the runs added for a study of the band edges with spin–orbit coupling (methods run: r²SCAN+SOC) used 64 vCPU-seconds.", "A calculation may also rest on runs that weren't added for it."]}}